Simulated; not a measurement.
{"film": "amorphous Sn–Zn oxide (Sn:Zn = 1:1)", "defect": "one added H", "series": "Added H atoms in amorphous Sn–Zn oxide (Sn:Zn = 1:1), from site to site", "method": "Plane-wave PAW DFT in our DFT code, at the one k-point (¼, ¼, ¼) and at the film's own fixed lattice. r²SCAN found the structures, with the middle of a smooth cutoff at 330 eV in the searches and then at 540 eV. HSE06, DD-PBE0 and HISS are single points at those structures, at 510 eV. DD-PBE0 has 1/ε∞ = 0.263 of exact exchange, by the film's calculated ε∞, and HISS is a double range-separated hybrid. An even number of electrons was relaxed without spin, and then tested for a lower magnetic state in r²SCAN, but in the hybrids only at saddles with a narrow gap. \"HSE06, relaxed\" is no single point, but has each structure converged again in HSE06. At each charge DFT relaxed starting structures about the site, and for a full shell that stayed there a learned potential proposed more. The lowest form at the site was taken, which needn't be the lowest in the cell. Where hops were searched, it then settled, step by step, into any lower minimum that it reaches with its electrons kept, either over less than 0.2 eV or, if that minimum is no hop away, by a way no higher than its lowest hop. Values are for the settled form unless they say otherwise. H was searched throughout one sphere, of radius 3.5 Å about an O, so its forms lie at different places. At +1 it's a hydroxyl. At −1 it was searched as H⁻ on metal, and separately as a hydroxyl beside two electrons that metals trap within 4.2 Å of the H, and a level takes the lower of those in each method unless it says otherwise. That second search mostly began by drawing two metals together as the O between them made way, or by making room for a lone pair on any Sn, Sb or Ge. It had no learned potential, hops or settling, so how fast its form arises is unknown, and charge 0 wasn't started from it. A formation energy has the Fermi level at the conduction edge, counts O from ½O₂ and H from ½H₂ at rest, and has Kumagai and Oba's correction for a charge's images. A level (q/q′) is the Fermi level at which those charges tie. Levels are counted from the same method's conduction edge in the perfect cell, with its atoms at rest, so a negative one is in the gap and a positive one in the band. That edge is at Γ, from a 2×2×2 mesh. Electrons that spread over more than a quarter of the atoms are the band's, and give no value. Atoms' shares and charges, lengths and harmonic wavenumbers are r²SCAN's. A free energy adds the ideal gas and three modes for each atom that comes or goes, and no other change in the film's vibrations or edges. To see whether the glass itself had relaxed, each full shell's form was undone, with any missing O put back in the best of up to 25 holes. A form one hop away wasn't, and may include such a gain. It's the end of one of the lowest few hops, and others may end lower. A metal counts as bonded to O and to H within 2.6 and 2.35 Å for Sn and 2.5 and 2.25 Å for Zn. A bond to O is broken or made if it passes that by 0.15 Å on both sides. Coordinates are in Å from the O, the vacant site, the H or the middle of two H.", "film's_making": "The film is modelled by 6 cubic and periodic cells of 155 atoms, with no surface and no hydrogen of their own. They're fully oxidised (Sn at +4, Zn at +2), so no cation dopes them, and they have no carriers. A learned potential cooled each from a melt, at 30 K/ps from 1,900 to 700 K, at no pressure. Its cations began mixed at random, and cells so small can't show whether they would separate. r²SCAN relaxed the cells to zero pressure, though a cube keeps a shear stress, mostly of 1 to 2 GPa, and aged them: it put a vacancy (neutral, and +2) or a proton at each O, or a hydride beside each metal atom, relaxed, undid that and relaxed again, and kept forms that were over 0.04 eV lower with no O–O or metal–metal bond. A wider search can still find lower ones. A sputtered or ALD film isn't made so, and its structure may differ.", "known_errors": "A random sample of defects was repeated, across some tens of amorphous oxides of In or Sn with various other cations. At the same structures, 34 r²SCAN levels differed in VASP by 0.03 eV, and 70 formation energies by 0.05 (root mean squares; 2 and 4% of the gap). From each method's conduction edge, 136 levels lay on average 0.53 eV higher in r²SCAN than in the RPA with G₀W₀'s edge, and 0.38 higher in HSE06 (20 and 14% of G₀W₀'s gap). DD-PBE0's and HISS's differed from the RPA's by 2 and 4% of it (root mean squares), though their gaps are 19 and 23% wider. None of those was a one-electron level, or that of a hydroxyl's own search. At 16 sites in ten oxides with other cations than In, Ga and Zn, about 50% more starts were added to r²SCAN's search for a hydroxyl at −1. Fourteen kept their energy within 0.05 eV. One came out 0.09 eV higher, and one 0.74 lower, which lowers its level by about a third of r²SCAN's gap. The following tests are of the same methods in amorphous In–Ga–Zn oxides. At 34 sites r²SCAN's search was repeated with twice the effort and another seed. Of their 60 forms, 49 kept their energy within 0.05 eV. Seven came out lower, by up to 0.4 eV (about 30% of r²SCAN's gap), and four higher, by up to 0.75. Forms in five compositions were relaxed again in cells eight times as large, in r²SCAN at the lower cutoff and with no new search. Some bare vacancies then gave their electrons to the band, and fell by 0.4 to 1.5 eV (30% of r²SCAN's gap or more), so the small cell can hold forms that a film wouldn't. They were all three neutral ones whose filled level lay within 0.3 eV of the conduction edge, three of 13 from there to 0.7, and seven of nine at +1 within 0.6, but none of 13 deeper forms. With electrons kept at the defect, 39 levels moved by 0.05 eV (root mean square; 4% of that gap), and 81 formation energies by 0.06, but 20 others, in which more than five atoms move over 0.5 Å, by 0.18 (15%). Those tests were made before the hydroxyl was searched at −1. With about twice the starts its energy stayed within 0.05 eV at 17 of 24 sites, fell at six, by up to 0.3 eV (about 25% of r²SCAN's gap), and rose at one, by 0.4. A site then also starts from the whole cell's other minima, which lowered about one in eight, by a median of 0.3 eV and up to 1.2. Others may be missed by as much. In cells eight times as large, 20 forms with two electrons trapped beside one H were relaxed again too. Five of the nine whose filled level lay over r²SCAN's conduction edge or within 0.3 eV of it gave them to the band, but none of 11 deeper ones. With their electrons kept, their levels moved by 0.05 eV (root mean square; 3% of r²SCAN's gap). With the hydroxyl, 13 r²SCAN levels differed in VASP by 0.02 eV (2% of the gap), and 11 lay on average 0.57 eV over the RPA's, HSE06's 0.36 over, DD-PBE0's 0.04 under and HISS's 0.06 over (19, 12, 1 and 2% of G₀W₀'s gap). The correction for images puts its whole charge at the H, which by a model of two point charges lowers its level by about 0.02 eV.", "lab_check": "Nothing that this method gives for defects in this film has been checked against measurements. Against six measured amorphous oxides with Sn or Mg, HSE06's gaps were on average 31% too narrow, and HISS's and DD-PBE0's 12 and 15% off (root mean squares). What follows is of the same method in oxides of In, Ga and Zn alone. We found no measured thermodynamic level or formation energy of this defect in an amorphous film, so those and their trends with composition are unchecked. r²SCAN and HSE06 make H a shallow donor in crystalline ZnO, In₂O₃ and β-Ga₂O₃, as H or muonium is observed to be, while DD-PBE0 and HISS put its (+1/−1) level 0.3 eV under β-Ga₂O₃'s conduction edge. In dense amorphous InGaZnO₄ each method makes the lowest H⁺ stabler than the lowest H⁻ up to the conduction edge, in all eight cells, and in HSE06 no neutral atom was stable at any of 58 sites, as measured carriers and muons imply. A hydroxyl beside two trapped electrons, which was searched after that check, is stabler than the cell's lowest H⁺ at the edge in one of them in DD-PBE0 and HISS, and in none in r²SCAN or HSE06. With no bar set, H⁻'s filled level there (at the 50 or so sites where it stood out from the valence band) was on average 27% shallower in HSE06 than a measured state that grows with H but may be OH's, and 3 to 6% deeper in HISS and DD-PBE0. Five of hydrogen's harmonic wavenumbers in crystalline ZnO and In₂O₃ were 5.3% from measured ones in r²SCAN (root mean square, with the stretches' anharmonicity taken out), which just misses our bar of 5%. HSE06's gap of amorphous InGaZnO₄ is 21% under measured ones, and DD-PBE0's and HISS's are 8 to 9% over.", "cell": {"atoms": "Sn31 Zn31 O93", "side_Å": 12.45, "film's_density_g/cm³": 6.2}, "site": "cell 3, site 106, an O that was chosen at random, apart from its cell's others", "cell's_gap_eV": {"r²SCAN": 1.31, "HSE06": 2.4, "DD-PBE0": 3.23, "HISS": 3.36, "HSE06, relaxed": 2.47}, "calculated_static_permittivity_in_the_correction": 13.5, "charges": [{"charge": "+1", "starting_structures": "60, of which 8 went to another place or bonding", "hydrogen_is": "a hydroxyl", "hydrogen": [{"nearest_O_Å": 0.992, "next_O_Å": 1.7, "between_those_O_Å": 2.65, "nearest_O's_metals": "Zn at 2.05 Å (5 O), Zn at 2.12 Å (4 O), Sn at 2.21 Å (6 O)", "Bader_charge_e": 0.61}], "from_the_chosen_site_Å": 2.94, "film's_change": {"furthest_move": "Zn by 1.15 Å", "move_over_0.5_Å": "1 Zn", "bonds_broken": "1 Zn–O", "bonds_made": "2 Zn–O"}, "atoms_within_3.5_Å_xyz": "H 0.00 0.00 0.00; O 0.62 -0.11 0.77; O -1.33 -0.33 -1.01; Zn 1.63 -1.44 -0.54; O -0.64 2.19 0.35; Sn -0.55 1.17 2.15; Zn 2.36 0.99 0.81; Sn -2.13 1.52 -1.08; O 0.26 -2.38 -1.55; Zn -2.63 -1.19 0.30; O 2.83 0.04 -1.12; O -2.26 -0.18 2.06; O 0.23 0.18 -3.28; Sn -1.05 -1.44 -2.80; O 1.24 2.30 2.24; O 2.06 -2.60 0.96; Zn 1.98 0.85 -2.70", "H's_wavenumbers_cm⁻¹": [3193, 1270, 754], "formation_energy_eV": {"r²SCAN": -1.05, "HSE06": -0.92, "DD-PBE0": -0.57, "HISS": -0.56, "HSE06, relaxed": -0.87}, "of_which_the_images'_correction_in_r²SCAN_eV": 0.11, "to_add_for_a_free_energy_eV": {"for its H, against 0.05 bar of H₂": {"250 °C": 0.56}}}, {"charge": "0", "searched_without": "any start from the hydroxyl beside trapped electrons, which with one electron may be a form too, and the lowest", "starting_structures": "2, of which 2 gave electrons to the conduction band", "no_form": "r²SCAN found none here, and the hybrids weren't tried."}, {"charge": "−1", "searched_as": "H⁻ on metal", "starting_structures": "45, of which 14 gave electrons to the conduction band and 3 went to another place or bonding", "hydrogen_is": "H on metal", "hydrogen": [{"nearest_O_Å": 2.429, "its_metals": "Zn at 1.62 Å (4 O), Zn at 1.77 Å (4 O)", "Bader_charge_e": -0.43}], "from_the_chosen_site_Å": 2.38, "film's_change": {"furthest_move": "O by 0.88 Å", "move_over_0.5_Å": "3 O and 1 Zn", "bonds_broken": "1 Sn–O and 2 Zn–O", "bonds_made": "1 Sn–O and 3 Zn–O"}, "atoms_within_3.5_Å_xyz": "H 0.00 0.00 0.00; Zn -1.24 1.04 -0.01; Zn 1.46 0.92 -0.40; O 0.50 -0.93 2.19; O 0.08 2.12 -1.57; O -2.62 -0.35 0.59; O 1.63 0.06 -2.20; O 2.72 -0.60 0.01; Sn -1.54 -1.35 2.02; O -0.94 2.17 1.74; Sn 1.96 -1.83 -1.65; O 2.06 2.27 0.77; Zn 1.12 0.73 2.97; O -1.68 0.34 -2.77; O 0.09 -2.43 -2.24; O 1.58 -2.94 0.04; Sn 2.35 -1.80 1.55; Sn 0.26 0.96 -3.29; O -2.42 2.41 -0.72; O -1.57 -2.99 0.90", "H's_wavenumbers_cm⁻¹": [1568, 1116, 630], "highest_filled_Kohn–Sham_level_with_over_8%_on_H,_where_near_or_over_the_valence_edge_eV": {"r²SCAN": -0.82, "HSE06": -1.77, "DD-PBE0": -2.58, "HISS": -2.59, "HSE06, relaxed": -1.83}, "formation_energy_eV": {"r²SCAN": 1.39, "HSE06": 1.28, "DD-PBE0": 0.92, "HISS": 0.93, "HSE06, relaxed": 1.23}, "of_which_the_images'_correction_in_r²SCAN_eV": 0.1, "to_add_for_a_free_energy_eV": {"for its H, against 0.05 bar of H₂": {"100 °C": 0.32}}}, {"charge": "−1", "searched_as": "a hydroxyl beside two trapped electrons", "starting_structures": "125, of which 63 gave electrons to the conduction band, 17 went to another place or bonding and 12 trapped their charge elsewhere in the film", "hydrogen_is": "a hydroxyl", "hydrogen": [{"nearest_O_Å": 0.989, "next_O_Å": 1.75, "between_those_O_Å": 2.6, "nearest_O's_metals": "Zn at 1.96 Å (3 O), Sn at 2.12 Å (6 O)", "Bader_charge_e": 0.62}], "trapped_electrons": {"of_the_highest_filled_level": "Sn with 3 O has 27% (and gains 1.01 e), Zn with 3 O has 6% (and gains 0.11 e)", "closest_of_those_metals": "Sn–Zn at 2.80 Å, against 3.29 in the perfect film"}, "from_the_chosen_site_Å": 3.18, "film's_change": {"furthest_move": "Zn by 0.99 Å", "move_over_0.5_Å": "3 Zn and 3 O", "bonds_broken": "2 Sn–O and 2 Zn–O", "bonds_made": "3 Zn–O"}, "atoms_within_3.5_Å_xyz": "H 0.00 0.00 0.00; O -0.45 0.26 0.84; O -0.01 0.30 -1.73; Zn -2.23 -0.41 0.34; O 2.20 0.55 0.43; Sn 0.92 1.74 1.47; Zn 2.44 -0.65 -1.01; Sn -0.85 2.06 -1.62; O 0.68 2.83 -0.28; O 0.26 -2.51 1.51; O -2.70 0.75 -1.03; Zn 0.74 -1.05 2.71; O 1.48 -1.83 -2.20; O 1.21 0.70 3.11; Sn 0.10 -0.88 -3.36", "H's_wavenumbers_cm⁻¹": [3282, 1198, 746], "trapped_electrons'_Kohn–Sham_level_eV": {"r²SCAN": -0.73, "HSE06": -1.42, "DD-PBE0": -2.2, "HISS": -2.04, "HSE06, relaxed": -1.44}, "formation_energy_eV": {"r²SCAN": 0.44, "HSE06": 0.15, "DD-PBE0": -0.22, "HISS": -0.26, "HSE06, relaxed": 0.09}, "of_which_the_images'_correction_in_r²SCAN_eV": 0.09, "relaxed_at_+1,_in_r²SCAN_at_the_lower_cutoff": {"over_the_form_given_at_+1_eV": 0.61, "film's_furthest_atom_from_its_first_place_Å": 0.82}}], "level_(+1/−1)_from_the_conduction_edge_eV": {"r²SCAN": 0.74, "HSE06": 0.54, "DD-PBE0": 0.17, "HISS": 0.15, "HSE06, relaxed": 0.48}, "that_level_with_each_form_at_−1_eV": {"searched as H⁻ on metal": {"r²SCAN": 1.22, "HSE06": 1.1, "DD-PBE0": 0.75, "HISS": 0.75, "HSE06, relaxed": 1.05}, "searched as a hydroxyl beside two trapped electrons": {"r²SCAN": 0.74, "HSE06": 0.54, "DD-PBE0": 0.17, "HISS": 0.15, "HSE06, relaxed": 0.48}}, "stable_charge_at_the_conduction_edge,_before_any_hop": {"r²SCAN": "+1", "HSE06": "+1", "DD-PBE0": "+1", "HISS": "+1", "HSE06, relaxed": "+1"}, "those_methods_agree_on_it": true, "notes": ["In the first form at −1, the film doesn't go back once the defect is undone, but in r²SCAN stays 0.18 eV over where it began.", "In the second form at −1, a start whose charge was trapped further off, and so doesn't count as this defect's, lay 0.4 eV lower in the search."], "note_on_the_runs": "A run of rough relaxations has up to four, with the time of all and the steps of the longest.", "run_times": ["rough r²SCAN relaxations of a search, in our DFT code, 67 runs (155 to 156 atoms): 70 to 5,000 s each on 4 vCPUs (AMD EPYC, Intel Xeon).", "relaxations with a learned potential, and not DFT, 2 runs (156 atoms): 6 to 7 s each on one shared H100.", "r²SCAN relaxation and single point, in our DFT code, 5 runs (155 to 156 atoms): 166 to 512 s each on 8 vCPUs (AMD EPYC, Intel Xeon).", "single points in HSE06, DD-PBE0, HISS, with the search for lower states, in our DFT code, 4 runs (155 to 156 atoms): 42 to 97 s each on one H100.", "HSE06 relaxation and single point, in our DFT code, 4 runs (155 to 156 atoms): 25 to 45 s each on one H100.", "r²SCAN force constants by finite differences, in our DFT code, 3 runs (156 atoms): 136 to 368 s each on 8 vCPUs (AMD EPYC).", "the molecule H₂ in each method, in our DFT code (2 atoms): 148 s on 8 vCPUs (AMD EPYC).", "single points in r²SCAN, HSE06, DD-PBE0, HISS, with the search for lower states, in our DFT code (155 atoms): 1,880 s on 32 vCPUs (AMD EPYC).", "single points in HSE06, with the search for lower states, in our DFT code (155 atoms): 1,875 s on 32 vCPUs (Intel Xeon)."]}